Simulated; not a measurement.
{"formula": "HgZnSe2", "space_group": "Pna2_1", "property": "piezoelectric response", "method": {"name": "r²SCAN+rVV10, from the Berry phases and stresses of strained cells, the Born charges and the vibrations at Γ, at 0 K, with the response to a field in r²SCAN", "program": "dft", "known_error": "In our tests of r²SCAN on three crystals like wurtzite, d₃₃ was 2 to 20% from the measured one, and a soft crystal's coefficients, or those whose electrons' and atoms' parts largely cancel, can be much further off."}, "notes": ["The coefficients are the independent ones of one domain, in Voigt's notation, with x along a and y in the plane of a and b. e is for a held strain, and d for a free crystal.", "The values leave out spin–orbit coupling.", "The remaining notes are on the crystal's structure and ground state.", "Without spin–orbit coupling, a narrow gap in r²SCAN+rVV10 of a compound of Sb, Te, Hg or Tl can be too wide as well as too narrow."], "caution": "Some of these results are doubtful; see the notes after them.", "structure": {"cell": {"a": 7.162, "b": 8.323, "c": 6.83}, "sites": [["Hg", "4a", 0.0875, 0.1241, 0], ["Zn", "4a", 0.0788, 0.6255, 0.0027], ["Se", "4a", 0.0678, 0.6113, 0.6452], ["Se", "4a", 0.0963, 0.1387, 0.6113]], "relaxed_in": "r²SCAN+rVV10", "starting_structure": "a calculated one from the Alexandria database"}, "values": {"largest_longitudinal_e_C_per_m2": 0.29, "largest_longitudinal_d_pC_per_N": 5.2, "largest_shear_d_pC_per_N": 10.4, "size_of_hydrostatic_d_pC_per_N": 1.3, "largest_longitudinal_g_mV_m_per_N": 38.1, "largest_thickness_coupling_k2_percent": 0.6, "largest_shear_thickness_coupling_k2_percent": 1.6, "largest_clamped_film_e31f_C_per_m2": 0.35, "largest_harvesting_figure_GPa": 0.9, "e_C_per_m2": {"e15": 0.17, "e24": 0.16, "e31": 0.23, "e32": 0.24, "e33": -0.29}, "d_pC_per_N": {"d15": 10.4, "d24": 9.7, "d31": 3.2, "d32": 3.4, "d33": -5.2}, "elastic_constants_GPa": {"C11": 85.6, "C12": 50.1, "C13": 39.9, "C22": 87.5, "C23": 41.5, "C33": 106, "C44": 16.6, "C55": 16.1, "C66": 18.7}}, "ground_state": {"method": "r²SCAN+rVV10", "program": "dft", "energy_above_hull_meV_per_atom": 20, "magnetic_order": "none"}, "notes_on_the_results": {"notes": ["The longitudinal e is largest in size along c, at −0.29 C/m². Of that, +0.93 comes from the electrons with the atoms held, and −1.22 from the atoms' shifts.", "A plate's most nearly longitudinal thickness vibration has a coupling k² of up to 0.6%, with the plate's normal along c. Along it, the static permittivity with the cell held is 15.2, and the stiffness against stretching is 106 GPa. A shear thickness vibration's k² is up to 1.6%, with the normal along (x, y, z) = (0.00, 0.52, 0.85). Its motion is along (x, y, z) = (0.00, 0.91, −0.41), with an e of 0.23 C/m² in size and a stiffness at zero field of 24.3 GPa. The static permittivity along that normal is 14.9.", "In a film that its substrate holds in the plane, the transverse coefficient e₃₁,f, which is the charge on its faces for a stretch in the plane, is up to 0.35 C/m² in size, with the film's normal along c. With that normal, e₃₁,f is +0.35 C/m² for a stretch along (x, y, z) = (0.00, 1.00, 0.00), against +0.34 for one across that. Of the +0.35, −0.82 comes from the electrons with the atoms held, and +1.17 from the atoms' shifts. The harvesting figure e₃₁,f²/ε is up to 0.9 GPa, with the normal along c, where the film's relative permittivity is 15.3.", "In size, the largest longitudinal d is 5.2 pC/N, along c. The largest voltage coefficient g of a plate with electrodes on its faces, which is d over the free crystal's permittivity, both along its normal, is 38.1 mV m/N, along c. The largest shear coefficient of any cut is 10.4 pC/N in size, with the field along a, and the shear in a plane that contains the field. The hydrostatic coefficient, which is the polarisation that an equal pressure on all sides gives, is 1.3 pC/N in size. For a field along the polar axis, in whichever sense gives the larger result, the least of the three principal strain coefficients is −3.4 pC/N.", "The electrons' and the atoms' parts largely cancel, so e and the figures that follow from it are rough."]}, "run_times": {"this_property": ["r²SCAN+rVV10 finite-difference Γ-point phonons with their ground state (16 atoms, 96 k-points): 7.8 min on 16 vCPUs (AMD EPYC).", "r²SCAN DFPT permittivity and Born charges with their ground state (16 atoms, 96 k-points, further k-points of its own for the field's response): 4.8 min on 16 vCPUs (Intel Xeon).", "r²SCAN+rVV10 single point with Berry-phase polarisation, 7 runs (16 atoms, 294 k-points): 2.3 to 5.5 min each on 16 vCPUs (AMD EPYC), summing to 26 min.", "Together these used 10 vCPU-hours."]}}